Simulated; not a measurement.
{"material": "amorphous SiO₂/largely crystalline HfO₂ with an oxide layer of 75% Yb and 25% Ta", "family": "dipole layers between amorphous silica and largely crystalline hafnia", "design": {"dopant": "Yb", "codopant": "Ta", "share": 25}, "added_cations_1e14_per_cm2": {"Ta": 1.81, "Yb": 5.44}, "method": "Learned potentials made this structure. NEP89 quenched the two films, and PET-MAD relaxed them, and then, with every mass set to 25 u, melted the middle of the stack at 5000 K, held it at 3200 K for 4.5 ps, cooled it to 1400 K in 9 ps and then to 100 K, and relaxed it. r²SCAN in VASP at 420 eV (PAW, Γ point, dipole correction) then relaxed it for up to 12 steps, towards 0.12 eV/Å. Atoms tagged 0 stayed where the potentials put them, and those tagged 2 moved as one body. A threshold shift is the vacuum step of a blank, which is the same stack with a layer of HfO₂, less this stack's. The learned potential is poor for open 4f shells, so it melted Lu in place of Yb, and only the DFT relaxation tells the two apart. There Yb is trivalent, with its 4f electrons held in the core, so their levels are left out of the gap. Our DFT code has no PAW file of Eu, Gd or Yb with 4f in the core, so VASP calculated these cells. The undoped ones are our DFT code's.", "check_against_measurements": "This method missed its check: for six elements, differences between mean shifts were 0.32 V off, where 0.25 was allowed and predicting no change gives 0.44. That supports a large change's direction, and not its size. The other quantities are unchecked. No measured shift was compared for Yb.", "limits": "There is no silicon channel, gate metal or fixed charge, and the layer was put at the interface by hand. The potentials have no explicit long-range electrostatics. PET-MAD's energies favour large dipoles more than r²SCAN's do, so it probably exaggerates differences between layers. The slab's free faces can set its gap. The melt's height is fixed by an assumed volume for each oxide, which the added thickness mostly repeats.", "note": "This is one small glass. Its step scatters from glass to glass by 0.6 to 1.2 V, depending on the layer, so only the mean of many is a prediction. A state's shares are of its weight inside VASP's PAW spheres, and another division would give other shares.", "zero_of_the_shifts": "The blank only adds HfO₂ to HfO₂, which should shift nothing, yet its vacuum step lies 0.26 ± 0.05 V from that of the stack with no layer, for an unknown cause. So the zero of these shifts is unsure by about that much, and those from the blank were mostly more negative than the measured ones.", "threshold_shift_of_all_cells_V": {"mean": 0.003, "standard_error": 0.075, "cells": 128, "mean_from_the_stack_with_no_layer": 0.268}, "r2SCAN": {"vacuum_step_hafnia_less_silica_eV": 0.447, "slab_gap_eV": 3.859, "highest_filled_state_shares": {"Si": 0.0, "O": 0.92, "Hf": 0.05, "Yb": 0.03, "Ta": 0.0}, "lowest_empty_state_shares": {"Si": 0.0, "O": 0.14, "Hf": 0.29, "Yb": 0.01, "Ta": 0.56}, "threshold_shift_V": -0.844, "largest_force_left_eV_per_angstrom": 0.117, "dopants": {"Ta": {"effective_coordination_number": 4.85, "oxygen_bond_angstrom": 1.924, "share_of_its_oxygens_on_Si": 0.1, "share_of_its_oxygens_on_Hf": 0.8}, "Yb": {"effective_coordination_number": 5.11, "oxygen_bond_angstrom": 2.21, "share_of_its_oxygens_on_Si": 0.52, "share_of_its_oxygens_on_Hf": 0.52}}, "Si_O_Si_bridges": 38, "oxygens_on_one_Si": 20, "O_O_bonds": 0}, "structure_from_the_learned_potentials": {"cell_angstrom": [10.5, 10.5, 30.0], "elements": "Si O O Si Si Si Si O O Si Si O Si O O O O O O Si O O Si O O O O Si O Si O Si O O O O O O Si O O O Si O Si O Si Si O Si O Si Si O O Si O O O O O O O Si O Si O O O O O O O O O O Hf O O O O O O Hf Hf O Hf Hf Hf Hf O Hf O O Hf Hf Hf O O O O O O Hf Hf O O O O O O O Hf O O Hf O O O O O Hf O Hf O O O O O O O Hf O Hf O Hf Hf O O O Hf O Hf Hf Yb O O Yb Yb Yb Yb O O O O O O O O O Ta Yb O O O Ta", "tags": "1110011111001010100011011001101010001010101110000111001010011011011101011112112112111111121112112111212211211121221112212111221212211211211122111111111111111111111111", "positions_angstrom": [[8.713, 8.871, 12.212], [4.356, 5.173, 10.231], [3.348, 7.427, 11.176], [3.596, 3.694, 6.496], [5.059, 10.08, 8.316], [9.111, 3.926, 11.722], [3.315, 5.788, 11.324], [9.391, 8.252, 13.534], [0.358, 1.808, 17.348], [0.657, 0.209, 16.926], [6.963, 6.134, 8.083], [6.933, 4.547, 8.374], [0.33, 10.484, 11.185], [4.485, 0.013, 5.106], [8.789, 3.415, 13.228], [4.47, 0.942, 7.62], [9.583, 7.235, 17.314], [0.477, 1.61, 7.763], [4.698, 9.013, 7.168], [1.615, 8.083, 6.955], [7.112, 8.993, 12.37], [9.953, 6.028, 9.267], [4.222, 6.594, 6.449], [0.137, 3.396, 11.325], [8.07, 3.372, 10.62], [10.227, 4.294, 7.105], [6.672, 10.283, 8.482], [2.392, 8.6, 11.949], [3.13, 10.088, 15.24], [5.058, 1.201, 6.103], [9.994, 9.993, 17.849], [3.952, 9.093, 5.704], [10.287, 0.23, 9.672], [4.401, 7.62, 5.168], [2.312, 8.982, 5.746], [0.42, 6.954, 6.882], [1.798, 5.322, 11.06], [8.428, 6.353, 7.381], [4.247, 3.622, 9.638], [5.656, 6.439, 7.191], [1.165, 9.086, 11.045], [4.059, 3.789, 8.044], [1.02, 3.083, 16.457], [2.984, 3.006, 10.516], [7.158, 3.228, 9.302], [4.502, 2.638, 5.652], [7.608, 0.792, 7.584], [0.862, 3.185, 7.58], [8.03, 2.126, 8.455], [8.801, 6.564, 10.3], [1.974, 7.961, 13.333], [1.522, 3.8, 10.572], [9.959, 5.845, 7.621], [2.048, 3.235, 6.48], [9.083, 8.036, 10.884], [10.395, 0.1, 8.017], [7.28, 6.765, 9.599], [1.39, 3.783, 9.007], [3.802, 5.15, 5.848], [4.578, 9.607, 9.734], [3.472, 9.816, 12.153], [8.996, 0.065, 7.154], [2.793, 5.296, 18.224], [4.556, 3.936, 13.255], [0.916, 9.347, 7.756], [6.604, 1.34, 15.151], [5.653, 2.818, 9.811], [4.215, 2.548, 12.585], [6.688, 1.162, 6.268], [1.1, 0.931, 12.286], [2.917, 7.122, 7.364], [8.894, 5.554, 11.583], [5.074, 8.629, 16.2], [9.659, 2.508, 19.928], [2.109, 10.374, 17.672], [6.828, 0.257, 24.894], [4.182, 4.827, 16.34], [0.341, 10.499, 15.38], [8.758, 6.033, 23.254], [0.774, 8.744, 20.155], [5.401, 0.684, 14.262], [10.022, 3.993, 22.513], [8.195, 2.616, 17.801], [6.261, 2.395, 18.16], [9.459, 8.264, 19.144], [0.155, 6.201, 19.324], [4.223, 10.37, 16.984], [6.619, 5.258, 20.117], [0.335, 2.349, 21.52], [5.355, 5.833, 23.764], [9.181, 7.626, 21.101], [5.647, 2.319, 21.955], [6.102, 4.433, 13.084], [3.668, 9.424, 23.722], [5.946, 9.751, 20.116], [10.291, 5.93, 21.806], [7.694, 7.611, 22.548], [3.992, 10.222, 21.002], [2.387, 7.76, 18.405], [1.569, 0.743, 20.678], [6.74, 4.834, 24.738], [6.014, 5.589, 15.766], [0.46, 7.534, 23.018], [5.588, 9.876, 23.704], [2.462, 9.67, 19.673], [6.404, 8.287, 21.19], [7.502, 2.7, 22.805], [6.33, 5.96, 22.014], [4.031, 4.983, 20.303], [3.23, 7.701, 21.029], [2.08, 2.496, 22.639], [9.137, 10.114, 20.305], [2.832, 0.568, 22.467], [6.153, 7.904, 23.874], [6.804, 2.908, 15.466], [7.35, 4.556, 14.553], [7.484, 8.618, 18.77], [6.473, 0.289, 22.087], [4.714, 4.12, 22.741], [6.95, 0.841, 19.306], [3.601, 6.564, 24.266], [2.955, 4.068, 21.852], [3.06, 6.391, 15.943], [8.961, 1.007, 18.885], [8.636, 9.29, 23.165], [9.98, 0.825, 22.609], [0.803, 2.716, 14.915], [8.992, 2.42, 24.844], [8.928, 5.809, 14.945], [1.928, 5.659, 22.232], [4.548, 1.31, 23.291], [1.15, 6.408, 17.445], [4.436, 9.35, 18.724], [8.27, 0.949, 23.725], [6.407, 3.278, 20.122], [10.266, 9.362, 21.937], [8.394, 4.076, 23.939], [1.646, 3.555, 20.218], [2.576, 3.16, 16.943], [3.992, 2.444, 20.776], [2.551, 7.692, 23.022], [1.546, 9.623, 22.77], [3.276, 3.251, 18.975], [3.265, 8.07, 14.858], [5.199, 8.679, 11.435], [8.544, 5.137, 20.634], [5.022, 3.991, 17.974], [3.195, 0.996, 13.446], [9.331, 4.422, 18.756], [6.374, 9.176, 14.484], [9.967, 1.335, 13.947], [7.841, 8.3, 15.724], [3.717, 5.276, 12.786], [7.529, 5.463, 18.288], [4.815, 8.046, 13.577], [9.408, 10.346, 12.054], [0.335, 4.487, 17.008], [4.278, 1.539, 18.271], [6.127, 0.8, 16.656], [5.356, 6.747, 18.942], [3.6, 6.668, 19.471], [6.748, 7.24, 17.299], [7.948, 0.632, 14.612], [0.903, 7.566, 15.72], [4.103, 3.68, 14.794], [9.534, 7.509, 15.299]]}, "structure_after_r2SCAN": {"cell_angstrom": [10.5, 10.5, 30.0], "elements": "Si O O Si Si Si Si O O Si Si O Si O O O O O O Si O O Si O O O O Si O Si O Si O O O O O O Si O O O Si O Si O Si Si O Si O Si Si O O Si O O O O O O O Si O Si O O O O O O O O O O Hf O O O O O O Hf Hf O Hf Hf Hf Hf O Hf O O Hf Hf Hf O O O O O O Hf Hf O O O O O O O Hf O O Hf O O O O O Hf O Hf O O O O O O O Hf O Hf O Hf Hf O O O Hf O Hf Hf Yb O O Yb Yb Yb Yb O O O O O O O O O Ta Yb O O O Ta", "tags": "1110011111001010100011011001101010001010101110000111001010011011011101011112112112111111121112112111212211211121221112212111221212211211211122111111111111111111111111", "positions_angstrom": [[8.907, 8.807, 12.229], [4.466, 5.189, 10.191], [3.537, 7.466, 11.2], [3.596, 3.694, 6.496], [5.059, 10.08, 8.316], [9.185, 3.93, 11.72], [3.455, 5.826, 11.304], [9.63, 8.116, 13.488], [0.69, 1.67, 17.307], [0.923, 0.057, 16.934], [6.963, 6.134, 8.083], [6.933, 4.547, 8.374], [0.484, 10.482, 11.163], [4.485, 0.013, 5.106], [8.914, 3.38, 13.219], [4.47, 0.942, 7.62], [9.88, 7.156, 17.292], [0.477, 1.61, 7.763], [4.698, 9.013, 7.168], [1.615, 8.083, 6.955], [7.313, 8.946, 12.431], [9.972, 5.997, 9.259], [4.222, 6.594, 6.449], [0.224, 3.476, 11.342], [8.151, 3.381, 10.6], [10.227, 4.294, 7.105], [6.672, 10.283, 8.482], [2.59, 8.656, 11.964], [3.465, 10.056, 15.256], [5.058, 1.201, 6.103], [10.256, 9.866, 17.868], [3.952, 9.093, 5.704], [10.344, 0.203, 9.677], [4.401, 7.62, 5.168], [2.312, 8.982, 5.746], [0.42, 6.954, 6.882], [1.927, 5.394, 11.012], [8.428, 6.353, 7.381], [4.303, 3.632, 9.636], [5.656, 6.439, 7.191], [1.368, 9.111, 11.025], [4.059, 3.789, 8.044], [1.355, 2.932, 16.421], [3.034, 3.052, 10.518], [7.195, 3.238, 9.313], [4.502, 2.638, 5.652], [7.608, 0.792, 7.584], [0.862, 3.185, 7.58], [8.03, 2.126, 8.455], [8.841, 6.555, 10.299], [2.194, 8.02, 13.358], [1.592, 3.866, 10.566], [9.959, 5.845, 7.621], [2.048, 3.235, 6.48], [9.197, 8.026, 10.844], [10.395, 0.1, 8.017], [7.313, 6.766, 9.603], [1.39, 3.783, 9.007], [3.802, 5.15, 5.848], [4.605, 9.594, 9.738], [3.671, 9.866, 12.186], [8.996, 0.065, 7.154], [3.085, 5.131, 18.187], [4.776, 3.96, 13.196], [0.916, 9.347, 7.756], [6.861, 1.296, 15.077], [5.696, 2.803, 9.797], [4.488, 2.577, 12.48], [6.688, 1.162, 6.268], [1.245, 0.964, 12.226], [2.917, 7.122, 7.364], [8.926, 5.556, 11.589], [5.313, 8.503, 16.215], [9.949, 2.294, 19.922], [2.364, 10.175, 17.684], [7.116, 0.058, 24.876], [4.441, 4.696, 16.344], [0.58, 10.334, 15.385], [9.046, 5.834, 23.236], [1.034, 8.57, 20.146], [5.709, 0.68, 14.094], [10.31, 3.794, 22.495], [8.462, 2.411, 17.804], [6.53, 2.222, 18.154], [9.738, 8.085, 19.15], [0.424, 6.025, 19.236], [4.475, 10.227, 17.042], [6.944, 5.066, 20.106], [0.625, 2.147, 21.51], [5.644, 5.634, 23.746], [9.466, 7.416, 21.095], [5.924, 2.147, 21.958], [6.307, 4.516, 13.075], [3.956, 9.226, 23.704], [6.215, 9.563, 20.143], [10.569, 5.729, 21.837], [7.983, 7.412, 22.53], [4.273, 10.024, 21.009], [2.662, 7.579, 18.408], [1.865, 0.549, 20.674], [7.028, 4.636, 24.72], [6.264, 5.494, 15.802], [0.748, 7.335, 23.0], [5.876, 9.677, 23.686], [2.739, 9.461, 19.688], [6.677, 8.091, 21.197], [7.79, 2.501, 22.786], [6.637, 5.749, 21.995], [4.294, 4.785, 20.283], [3.5, 7.524, 21.015], [2.368, 2.297, 22.621], [9.402, 9.92, 20.319], [3.12, 0.369, 22.449], [6.442, 7.705, 23.856], [7.046, 2.854, 15.429], [7.566, 4.515, 14.541], [7.774, 8.44, 18.789], [6.762, 0.09, 22.069], [5.002, 3.921, 22.723], [7.184, 0.624, 19.254], [3.89, 6.366, 24.248], [3.239, 3.87, 21.845], [3.397, 6.298, 15.92], [9.191, 0.803, 18.918], [8.925, 9.092, 23.147], [10.269, 0.626, 22.591], [1.149, 2.555, 14.871], [9.281, 2.221, 24.826], [9.173, 5.698, 14.949], [2.217, 5.46, 22.214], [4.836, 1.112, 23.272], [1.429, 6.256, 17.428], [4.708, 9.171, 18.744], [8.558, 0.75, 23.707], [6.701, 3.099, 20.105], [10.551, 9.165, 21.939], [8.682, 3.877, 23.921], [1.936, 3.359, 20.209], [2.912, 3.008, 16.904], [4.288, 2.272, 20.771], [2.84, 7.493, 23.004], [1.835, 9.424, 22.752], [3.564, 3.085, 18.971], [3.506, 8.012, 14.874], [5.389, 8.746, 11.466], [8.859, 4.923, 20.615], [5.302, 3.809, 17.945], [3.548, 1.048, 13.495], [9.642, 4.206, 18.743], [6.603, 9.116, 14.552], [10.243, 1.217, 13.951], [8.089, 8.171, 15.709], [3.871, 5.264, 12.746], [7.855, 5.296, 18.284], [5.025, 8.04, 13.572], [9.607, 10.278, 12.092], [0.654, 4.324, 16.974], [4.547, 1.374, 18.294], [6.31, 0.699, 16.543], [5.665, 6.556, 18.933], [3.896, 6.483, 19.454], [7.049, 7.067, 17.3], [8.227, 0.57, 14.622], [1.192, 7.404, 15.696], [4.334, 3.629, 14.73], [9.807, 7.405, 15.277]]}, "run_times": ["melt and quench of 2 cells with the learned potential PET-MAD, 64 runs (166 atoms): 2,061 to 5,567 s each on 4 vCPUs (AMD EPYC, Intel Xeon).", "r²SCAN relaxation in VASP, 128 runs (166 atoms): 935 to 7,889 s each on 16 vCPUs (AMD EPYC, Intel Xeon).", "HSE06 single point in VASP, 4 runs (166 atoms): 1,552 to 1,945 s each on 16 vCPUs (AMD EPYC)."]}